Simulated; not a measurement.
{"series": "Responses to fields and strains: HfO2 with 2 La on cation sites and 2 X on cation sites, in a cell of 32 formula units, stress-free", "what_changes": "the element X", "about": "These values are gathered from the members' own records, and the series may have further members that aren't given here. A pair of members is compared in the methods that have both. The methods disagree on it if two put it in opposite orders, each by more than any stated margin, and it's otherwise too close to tell if one is within that margin. Signs are counted likewise. A percentage is null where the mean size is within the margin. Agreement between methods doesn't show that they're right.", "quantities": [{"quantity": "the polar phase's mean static permittivity", "methods_and_checks": ["DFT, for one domain at 0 K, from structures that the learned potential PET-MAD proposed. Each functional has its own relaxations. Against measurements, the static permittivity of stress-free cells in r²SCAN+rVV10 had errors of −31 to +145% (8 values) in HfO2 and its alloys and −11 to +27% (6 values) in ZrO2 and its alloys."], "members": [{"member": "Nb", "r²SCAN+rVV10": 23.4, "r²SCAN": 24.3, "PBEsol": 24.8, "LDA": 23.3, "HSE06": 23.5}, {"member": "Ta", "r²SCAN+rVV10": 22.8, "r²SCAN": 23.7, "PBEsol": 24.2, "LDA": 22.8, "HSE06": 22.8}, {"member": "V", "note": "Its own record lists a doubt. The polar phase's ions don't respond linearly to fields of ±1 MV/cm in r²SCAN+rVV10, so its linear values may hold only for much smaller ones.", "r²SCAN+rVV10": 29.6, "r²SCAN": 31.6, "PBEsol": 29.0, "LDA": 28.5, "HSE06": 28.6}, {"member": "P", "note": "In r²SCAN+rVV10 the polar cell lies 25% of the way from the pure phase to the tetragonal phase, so its piezoelectric constants can be far from an undistorted one's.", "r²SCAN+rVV10": 29.3, "r²SCAN": 29.7}], "agreement": {"margin": 0.3, "all methods": {"on_each_member's_sign": {"agree": 4, "disagree": 0}, "on_each_pair's_order": {"agree": 5, "disagree": 0, "too_close_to_tell": 1}}, "r²SCAN against r²SCAN+rVV10": {"on_each_member's_sign": {"agree": 4, "disagree": 0}, "on_each_pair's_order": {"agree": 5, "disagree": 0, "too_close_to_tell": 1}, "mean_difference": 1.05, "mean_absolute_difference_as_percent_of_the_mean_size": 4.0, "mean_absolute_difference_in_changes_between_members_as_percent_of_their_mean_size": 18.3}, "PBEsol against r²SCAN+rVV10": {"on_each_member's_sign": {"agree": 3, "disagree": 0}, "on_each_pair's_order": {"agree": 3, "disagree": 0}, "mean_difference": 0.733, "mean_absolute_difference_as_percent_of_the_mean_size": 4.5, "mean_absolute_difference_in_changes_between_members_as_percent_of_their_mean_size": 29.4}, "LDA against r²SCAN+rVV10": {"on_each_member's_sign": {"agree": 3, "disagree": 0}, "on_each_pair's_order": {"agree": 3, "disagree": 0}, "mean_difference": -0.4, "mean_absolute_difference_as_percent_of_the_mean_size": 1.6, "mean_absolute_difference_in_changes_between_members_as_percent_of_their_mean_size": 16.2}, "HSE06 against r²SCAN+rVV10": {"on_each_member's_sign": {"agree": 3, "disagree": 0}, "on_each_pair's_order": {"agree": 3, "disagree": 0}, "mean_difference": -0.3, "mean_absolute_difference_as_percent_of_the_mean_size": 1.5, "mean_absolute_difference_in_changes_between_members_as_percent_of_their_mean_size": 16.2}}}, {"quantity": "the polar phase's e33, in C/m²", "methods_and_checks": ["DFT, for one domain at 0 K, from structures that the learned potential PET-MAD proposed. Each functional has its own relaxations. Signs are for an axis along the polarisation, as counted from the fluorite structure. This quantity wasn't checked against measurements in HfO2 or ZrO2."], "members": [{"member": "Nb", "r²SCAN+rVV10": -1.62, "r²SCAN": -1.51, "PBEsol": -1.53, "LDA": -1.67, "HSE06": -1.5}, {"member": "Ta", "r²SCAN+rVV10": -1.59, "r²SCAN": -1.46, "PBEsol": -1.49, "LDA": -1.64, "HSE06": -1.45}, {"member": "V", "note": "Its own record lists a doubt. The polar phase's ions don't respond linearly to fields of ±1 MV/cm in r²SCAN+rVV10, so its linear values may hold only for much smaller ones.", "r²SCAN+rVV10": -1.33, "r²SCAN": -0.82, "PBEsol": -1.32, "LDA": -1.91, "HSE06": -0.76}, {"member": "P", "note": "In r²SCAN+rVV10 the polar cell lies 25% of the way from the pure phase to the tetragonal phase, so its piezoelectric constants can be far from an undistorted one's.", "r²SCAN+rVV10": -2.01, "r²SCAN": -2.07}], "agreement": {"margin": 0.015, "all methods": {"on_each_member's_sign": {"agree": 4, "disagree": 0}, "on_each_pair's_order": {"agree": 4, "disagree": 2}}, "r²SCAN against r²SCAN+rVV10": {"on_each_member's_sign": {"agree": 4, "disagree": 0}, "on_each_pair's_order": {"agree": 6, "disagree": 0}, "mean_difference": 0.173, "mean_absolute_difference_as_percent_of_the_mean_size": 12.4, "mean_absolute_difference_in_changes_between_members_as_percent_of_their_mean_size": 83.6}, "PBEsol against r²SCAN+rVV10": {"on_each_member's_sign": {"agree": 3, "disagree": 0}, "on_each_pair's_order": {"agree": 3, "disagree": 0}, "mean_difference": 0.0667, "mean_absolute_difference_as_percent_of_the_mean_size": 4.4, "mean_absolute_difference_in_changes_between_members_as_percent_of_their_mean_size": 31.0}, "LDA against r²SCAN+rVV10": {"on_each_member's_sign": {"agree": 3, "disagree": 0}, "on_each_pair's_order": {"agree": 1, "disagree": 2}, "mean_difference": -0.227, "mean_absolute_difference_as_percent_of_the_mean_size": 15.0, "mean_absolute_difference_in_changes_between_members_as_percent_of_their_mean_size": 182.8}, "HSE06 against r²SCAN+rVV10": {"on_each_member's_sign": {"agree": 3, "disagree": 0}, "on_each_pair's_order": {"agree": 3, "disagree": 0}, "mean_difference": 0.277, "mean_absolute_difference_as_percent_of_the_mean_size": 18.3, "mean_absolute_difference_in_changes_between_members_as_percent_of_their_mean_size": 155.2}}}, {"quantity": "the polar phase's d33 with its plane clamped, in pm/V", "methods_and_checks": ["DFT, for one domain at 0 K, from structures that the learned potential PET-MAD proposed. Each functional has its own relaxations. Signs are for an axis along the polarisation, as counted from the fluorite structure. This quantity wasn't checked against measurements in HfO2 or ZrO2."], "members": [{"member": "Nb", "r²SCAN+rVV10": -4.39, "r²SCAN": -4.03, "PBEsol": -4.27, "LDA": -4.53, "HSE06": -3.93}, {"member": "Ta", "r²SCAN+rVV10": -4.27, "r²SCAN": -3.88, "PBEsol": -4.15, "LDA": -4.43, "HSE06": -3.78}, {"member": "V", "note": "Its own record lists a doubt. The polar phase's softest strain has a modulus of 59 GPa in r²SCAN+rVV10, 41 GPa in r²SCAN, 57 GPa in PBEsol, 66 GPa in LDA and 34 GPa in HSE06, so the constants d that involve it are uncertain. The polar phase's ions don't respond linearly to fields of ±1 MV/cm in r²SCAN+rVV10, so its linear values may hold only for much smaller ones.", "r²SCAN+rVV10": -3.76, "r²SCAN": -2.32, "PBEsol": -3.8, "LDA": -5.5, "HSE06": -2.04}, {"member": "P", "note": "In r²SCAN+rVV10 the polar cell lies 25% of the way from the pure phase to the tetragonal phase, so its piezoelectric constants can be far from an undistorted one's.", "r²SCAN+rVV10": -6.04, "r²SCAN": -6.48}], "agreement": {"margin": 0.05, "all methods": {"on_each_member's_sign": {"agree": 4, "disagree": 0}, "on_each_pair's_order": {"agree": 4, "disagree": 2}}, "r²SCAN against r²SCAN+rVV10": {"on_each_member's_sign": {"agree": 4, "disagree": 0}, "on_each_pair's_order": {"agree": 6, "disagree": 0}, "mean_difference": 0.437, "mean_absolute_difference_as_percent_of_the_mean_size": 14.2, "mean_absolute_difference_in_changes_between_members_as_percent_of_their_mean_size": 81.5}, "PBEsol against r²SCAN+rVV10": {"on_each_member's_sign": {"agree": 3, "disagree": 0}, "on_each_pair's_order": {"agree": 3, "disagree": 0}, "mean_difference": 0.0667, "mean_absolute_difference_as_percent_of_the_mean_size": 2.3, "mean_absolute_difference_in_changes_between_members_as_percent_of_their_mean_size": 25.4}, "LDA against r²SCAN+rVV10": {"on_each_member's_sign": {"agree": 3, "disagree": 0}, "on_each_pair's_order": {"agree": 1, "disagree": 2}, "mean_difference": -0.68, "mean_absolute_difference_as_percent_of_the_mean_size": 16.4, "mean_absolute_difference_in_changes_between_members_as_percent_of_their_mean_size": 254.0}, "HSE06 against r²SCAN+rVV10": {"on_each_member's_sign": {"agree": 3, "disagree": 0}, "on_each_pair's_order": {"agree": 3, "disagree": 0}, "mean_difference": 0.89, "mean_absolute_difference_as_percent_of_the_mean_size": 21.5, "mean_absolute_difference_in_changes_between_members_as_percent_of_their_mean_size": 200.0}}}, {"quantity": "the tetragonal phase's mean static permittivity", "methods_and_checks": ["DFT, for one domain at 0 K, from structures that the learned potential PET-MAD proposed. Each functional has its own relaxations. Against measurements, the static permittivity of stress-free cells in r²SCAN+rVV10 had errors of −31 to +145% (8 values) in HfO2 and its alloys and −11 to +27% (6 values) in ZrO2 and its alloys."], "members": [{"member": "Nb", "note": "In r²SCAN+rVV10, r²SCAN, PBEsol and HSE06 the tetragonal cell has distorted with the cell's own period, and only 54 to 61% of the Hf and Zr that could have eight bonds keep them. That can halve its permittivity. The other methods are in a less distorted form.", "r²SCAN+rVV10": 36.9, "r²SCAN": 42.4, "PBEsol": 38.6, "LDA": 50.8, "HSE06": 38.3}, {"member": "Ta", "note": "In every method the tetragonal cell has distorted with the cell's own period, and only 32 to 50% of the Hf and Zr that could have eight bonds keep them. That can halve its permittivity.", "r²SCAN+rVV10": 34.8, "r²SCAN": 34.0, "PBEsol": 35.4, "LDA": 40.1, "HSE06": 32.4}, {"member": "V", "note": "In every method the tetragonal cell has distorted with the cell's own period, and only 50 to 57% of the Hf and Zr that could have eight bonds keep them. That can halve its permittivity. In r²SCAN+rVV10 the tetragonal cell would deform if it were wholly free, so its permittivity is only that of a held cell. The other methods weren't tested for that. The tetragonal phase's ions don't respond linearly to fields of ±1 MV/cm in r²SCAN+rVV10, so its linear values may hold only for much smaller ones.", "PBEsol": 38.8, "LDA": 33.0, "HSE06": 39.1}, {"member": "P", "note": "In every method the tetragonal cell has distorted with the cell's own period, and only 21 to 57% of the Hf and Zr that could have eight bonds keep them. That can halve its permittivity. In r²SCAN+rVV10 the tetragonal cell would deform if it were wholly free, so its permittivity is only that of a held cell. The other methods weren't tested for that.", "PBEsol": 76.3, "LDA": 43.6, "HSE06": 30.8}]}, {"quantity": "the monoclinic phase's mean static permittivity", "methods_and_checks": ["DFT, for one domain at 0 K, from structures that the learned potential PET-MAD proposed. Each functional has its own relaxations. Against measurements, the static permittivity of stress-free cells in r²SCAN+rVV10 had errors of −31 to +145% (8 values) in HfO2 and its alloys and −11 to +27% (6 values) in ZrO2 and its alloys."], "members": [{"member": "Nb", "r²SCAN+rVV10": 19.3, "r²SCAN": 20.0, "PBEsol": 20.3, "LDA": 19.2, "HSE06": 19.3}, {"member": "Ta", "r²SCAN+rVV10": 18.9, "r²SCAN": 19.5, "PBEsol": 19.8, "LDA": 18.8, "HSE06": 18.8}, {"member": "V", "r²SCAN+rVV10": 20.6, "r²SCAN": 21.2, "PBEsol": 21.5, "LDA": 20.9, "HSE06": 20.6}, {"member": "P", "r²SCAN+rVV10": 18.3, "r²SCAN": 19.4, "PBEsol": 19.2, "LDA": 17.9, "HSE06": 17.6}], "agreement": {"margin": 0.2, "all methods": {"on_each_member's_sign": {"agree": 4, "disagree": 0}, "on_each_pair's_order": {"agree": 5, "disagree": 0, "too_close_to_tell": 1}}, "r²SCAN against r²SCAN+rVV10": {"on_each_member's_sign": {"agree": 4, "disagree": 0}, "on_each_pair's_order": {"agree": 5, "disagree": 0, "too_close_to_tell": 1}, "mean_difference": 0.75, "mean_absolute_difference_as_percent_of_the_mean_size": 3.9, "mean_absolute_difference_in_changes_between_members_as_percent_of_their_mean_size": 21.9}, "PBEsol against r²SCAN+rVV10": {"on_each_member's_sign": {"agree": 4, "disagree": 0}, "on_each_pair's_order": {"agree": 6, "disagree": 0}, "mean_difference": 0.925, "mean_absolute_difference_as_percent_of_the_mean_size": 4.8, "mean_absolute_difference_in_changes_between_members_as_percent_of_their_mean_size": 4.1}, "LDA against r²SCAN+rVV10": {"on_each_member's_sign": {"agree": 4, "disagree": 0}, "on_each_pair's_order": {"agree": 6, "disagree": 0}, "mean_difference": -0.075, "mean_absolute_difference_as_percent_of_the_mean_size": 1.2, "mean_absolute_difference_in_changes_between_members_as_percent_of_their_mean_size": 28.8}, "HSE06 against r²SCAN+rVV10": {"on_each_member's_sign": {"agree": 4, "disagree": 0}, "on_each_pair's_order": {"agree": 6, "disagree": 0}, "mean_difference": -0.2, "mean_absolute_difference_as_percent_of_the_mean_size": 1.0, "mean_absolute_difference_in_changes_between_members_as_percent_of_their_mean_size": 30.1}}}]}